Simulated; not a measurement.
{"formula": "LaNi2Al3", "space_group": "Cmcm", "property": "relaxed structure and formation energy", "method": {"name": "r²SCAN", "program": "dft", "known_error": "On alloys and other crystals with few anions or none in our tests, it missed measured formation enthalpies by 0.05 eV per atom and volumes by 1.5% on average."}, "notes": ["A learned potential took the relaxation's first steps, and DFT finished it. No distortion of lower symmetry was looked for, except any that an order of spins or orbitals brings, so the crystal may be unstable against one.", "The hull is built from a list of measured and predicted phases of these elements, in the same method. Most of those were relaxed by a learned potential and then loosely by DFT, which in a few left the potential's cell as it was.", "In our tests the cohesive energies of 22 transition metals missed by 0.4 eV per atom on average, and a compound carries its elements' errors in proportion.", "The states at the Fermi level are averaged over about 0.1 eV.", "A label such as Al1 counts that element's sites, in the structure's order.", "The formation energy is relative to double hcp La, ferromagnetic fcc Ni and fcc Al."], "caution": "Some of these results are doubtful; see the notes after them.", "values": {"formation_energy_eV_per_atom": -0.654, "energy_above_hull_meV_per_atom": 0, "cohesive_energy_eV_per_atom": 4.66, "band_gap_eV": 0.0, "states_at_fermi_level_per_eV_per_atom": 0.42, "unenhanced_sommerfeld_coefficient_mJ_per_K2_per_mol_of_atoms": 0.99, "density_g_per_cm3": 5.54, "volume_Å3_per_atom": 16.84, "magnetic_order": "none", "dimensions_of_bonding": 3, "is_polar": false, "nearest_neighbours_Å": {"Ni–Al": 2.39, "La–Al": 3.2}, "neighbours": {"La": "11 Al at 3.20 to 3.54 Å, 2 La at 3.45 Å and 8 Ni (4 at 3.52 and 4 at 3.62 Å)", "Ni": "6 Al (2 at 2.39, 2 at 2.44 and 2 at 2.50 Å), 2 Ni at 2.55 Å and 4 La (2 at 3.52 and 2 at 3.62 Å)", "Al1": "4 Ni at 2.44 Å, 4 Al (2 at 2.63 and 2 at 2.72 Å) and 3 La (1 at 3.20 and 2 at 3.39 Å)", "Al2": "4 Ni (2 at 2.39 and 2 at 2.50 Å), 3 Al (1 at 2.63 and 2 at 2.78 Å) and 4 La (1 at 3.23, 2 at 3.31 and 1 at 3.54 Å)"}, "lowest_mixture_of_other_formulas": [{"formula": "LaNiAl2", "space_group": "Cmcm", "share_of_atoms": 0.667, "formation_energy_eV_per_atom": -0.611, "structure_is_by_analogy": true}, {"formula": "NiAl", "space_group": "Pm-3m", "share_of_atoms": 0.333, "formation_energy_eV_per_atom": -0.676, "structure_is_from": "the Materials Project"}], "energy_above_that_mixture_meV_per_atom": -22}, "measured": ["Measured at an unlisted temperature: a = 10.173 Å, b = 7.834 Å and c = 5.137 Å (Gladyshevskii et al., Acta Crystallographica B, 1992; COD 2100793). The relaxed volume is 1.3% smaller. In the measured cell, the relaxed fractional coordinates put every atom within 0.04 Å of its measured place.", "Measured: volume 17.06 Å³/atom (diffraction)."], "structure": {"cell": {"a": 10.204, "b": 7.768, "c": 5.098}, "sites": [["La", "4c", 0, 0.1498, 0.25], ["Ni", "8e", 0.3012, 0, 0], ["Al", "4c", 0, 0.5619, 0.25], ["Al", "8g", 0.1991, 0.7772, 0.25]], "relaxed_in": "r²SCAN", "before_relaxation": {"source": "a measured one from the Crystallography Open Database", "space_group": "Cmcm", "cell": {"a": 10.173, "b": 7.834, "c": 5.137}, "sites": [["La", "4c", 0, 0.1538, 0.25], ["Ni", "8e", 0.2997, 0, 0], ["Al", "4c", 0, 0.5601, 0.25], ["Al", "8g", 0.1968, 0.779, 0.25]]}}, "notes_on_the_results": {"notes": ["Learned potentials relaxed some other structures of this formula and put them higher, and DFT didn't calculate them, so one may still be lower. The nearest is in space group P6/mmm, and is estimated to lie about 45 meV per atom higher.", "The relaxed crystal is itself among the listed phases, one from the Materials Project, and the Materials Project or the COD lists a sample in its space group.", "No lower state came from starting with parallel or opposed spins."]}, "run_times": {"relaxation_and_ground_state": ["r²SCAN single point, 11 runs: from 15 s (12 atoms, 180 k-points, light settings) to 3.1 min (24 atoms, 90 k-points, spin-polarised, light settings) on 4 vCPUs, summing to 12 min.", "r²SCAN relaxation (12 atoms, 192 k-points, 5 steps): 20 s on 16 vCPUs (Intel Xeon 6975P-C).", "r²SCAN single point with band energies (12 atoms, 216 k-points, bands at 185 k-points): 56 s on 4 vCPUs (Intel Xeon Platinum 8259CL).", "Together these used 59 vCPU-minutes."]}}